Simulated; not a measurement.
{"formula": "MgRu2O6", "space_group": "P4_2/mnm", "property": "pair of antisites", "of": {"defect": "Mg and Ru on each other's sites", "charge": 0}, "method": {"name": "r²SCAN supercell, relaxed in a fixed cell", "program": "dft", "known_error": "It wasn't checked against measurement; in our tests larger cells changed it by up to 0.52 eV, and may change it by more where the two atoms aren't neighbours or leave their sites."}, "notes": ["Two nearby atoms of unlike elements, from among Mg and Ru, were exchanged in an antiferromagnetic supercell of 90 atoms that repeats every 10.1 Å, and all atoms were relaxed in the fixed cell.", "Only the neutral defect was calculated, though in a crystal with a gap a charged one may cost less.", "The remaining notes are on the crystal's structure and ground state.", "r²SCAN can choose the wrong magnetic order, or give one to a crystal that really has none."], "caution": "The crystal's structure or ground state is in some doubt; see the notes after the results.", "structure": {"cell": {"a": 4.603, "c": 9.024}, "sites": [["Mg", "2a", 0, 0, 0], ["Ru", "4e", 0, 0, 0.3291], ["O", "4f", 0.3176, 0.3176, 0], ["O", "8j", 0.2986, 0.2986, 0.3253]], "relaxed_in": "r²SCAN", "starting_structure": "a calculated one from the Open Quantum Materials Database"}, "values": {"energy_to_exchange_two_nearby_atoms_eV": 0.94}, "ground_state": {"method": "r²SCAN", "program": "dft", "energy_above_hull_meV_per_atom": 0, "magnetic_order": "antiferromagnetic"}, "notes_on_the_results": {"notes": ["The pair is Mg–Ru (2.97 Å), whose exchange takes 0.94 eV.", "The mean distance to the atoms that were nearest to each site goes from 2.06 to 1.95 Å with Ru on Mg's site (6 O) and from 1.93 to 2.05 Å with Mg on Ru's site (6 O).", "The exchanged atoms' moments: Ru +1.2 μB, against +1.3 on its own site. Each is counted in a sphere whose size follows the atom's shortest bond, so part of a change can come from that. The crystal's gap in r²SCAN is 0.23 eV, and the swap leaves no level deep in it, and no free electrons or holes.", "A learned potential (PET-OMat) gave DFT its first guess, and found no other low minimum by pushing the atoms around this pair, leaving aside any in which it goes back.", "The remaining notes are on the crystal's structure and ground state.", "Without a U, the gap in r²SCAN of a compound with moments on an open d shell can be several times too narrow.", "The ground state leaves out spin–orbit coupling, which is strong on Ru, and can change or remove the moments, and with them the order and any gap."]}, "run_times": {"this_property": ["The learned potential PET-OMat, relaxations of a supercell with an antisite pair (90 atoms, 1 defect position): 64 s on 16 vCPUs (AMD EPYC).", "r²SCAN relaxation in a fixed cell, 2 runs (90 atoms, 18 k-points, spin-polarised): 2.7 min (5 steps) and 2.8 min (6 steps) on 16 vCPUs (AMD EPYC).", "r²SCAN single point, 3 runs (spin-polarised): from 47 s (18 atoms, 240 k-points) to 4.9 min (90 atoms, 48 k-points) on 16 vCPUs (AMD EPYC), summing to 7.6 min.", "r²SCAN single point (18 atoms, 90 k-points, spin-polarised): 59 s on 4 vCPUs (AMD EPYC).", "Together these used 3.8 vCPU-hours.", "Its runs, timed or not, include those on the perfect crystal."]}}